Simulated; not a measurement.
{"formula": "Ag2HgSnSe3S", "space_group": "Cm", "property": "piezoelectric response", "method": {"name": "r²SCAN+rVV10, from the Berry phases and stresses of strained cells, the Born charges and the vibrations at Γ, at 0 K, with the response to a field in r²SCAN", "program": "dft", "known_error": "In our tests of r²SCAN on three crystals like wurtzite, d₃₃ was 2 to 20% from the measured one, and a soft crystal's coefficients, or those whose electrons' and atoms' parts largely cancel, can be much further off."}, "notes": ["The coefficients are the independent ones of one domain, in Voigt's notation, with x along a and y in the plane of a and b. e is for a held strain, and d for a free crystal.", "The values leave out spin–orbit coupling.", "The remaining notes are on the crystal's structure and ground state.", "The ground state's two gaps alone don't show whether spin–orbit coupling has inverted the bands.", "r²SCAN+rVV10 puts Cu's and Ag's filled d levels too high, so such a compound's gap is typically 0.6 to 1.1 eV too narrow, and can close."], "structure": {"cell": {"a": 8.327, "b": 8.425, "c": 7.347, "beta": 124.24}, "sites": [["Ag", "4b", 0, 0.2289, 0], ["Hg", "2a", 0.5323, 0, 0.483], ["Sn", "2a", 1.0214, 0, 0.4844], ["Se", "2a", 0.6492, 0, 0.2161], ["Se", "4b", 0.1242, 0.242, 0.7357], ["S", "2a", 0.1463, 0, 0.2558]], "relaxed_in": "r²SCAN+rVV10", "starting_structure": "a calculated one from the Open Quantum Materials Database"}, "values": {"largest_longitudinal_e_C_per_m2": null, "largest_longitudinal_d_pC_per_N": null, "largest_shear_d_pC_per_N": null, "size_of_hydrostatic_d_pC_per_N": null, "largest_longitudinal_g_mV_m_per_N": null, "largest_thickness_coupling_k2_percent": null, "largest_shear_thickness_coupling_k2_percent": null, "largest_clamped_film_e31f_C_per_m2": null, "largest_harvesting_figure_GPa": null, "e_C_per_m2": null, "d_pC_per_N": null}, "ground_state": {"method": "r²SCAN+rVV10", "program": "dft", "energy_above_hull_meV_per_atom": 24, "magnetic_order": "none"}, "notes_on_the_results": {"notes": ["The numbers that follow are only as calculated, and are too unsure to count as results. In r²SCAN+rVV10 the least direct gap is only 0.12 eV, which is too small for us to rely on the response to a field. The response to a field didn't converge with the k-points. The DFT code puts the error of ε∞ at 6.8. A small error in the forces would change the coefficients e by more than a quarter, mostly through the vibration at 20 cm⁻¹. That vibration's kinetic energy is 44% Hg, 35% Ag and 16% Se.", "Piezoelectric stress coefficients, with x along a and y in the plane of a and b: e₁₁ = 0.00, e₁₂ = −0.54, e₁₃ = −0.33, e₁₅ = −0.37, e₂₄ = 0.11, e₂₆ = −0.05, e₃₁ = −0.35, e₃₂ = 0.11, e₃₃ = −0.21 and e₃₅ = 0.02 C/m².", "Elastic constants, with the atoms free and no field: C₁₁ = 66.8, C₁₂ = 27.0, C₁₃ = 38.7, C₂₂ = 58.4, C₂₃ = 34.7, C₃₃ = 50.2, C₄₄ = 13.3, C₅₅ = 17.9, C₆₆ = 5.5, C₁₅ = 0.6, C₂₅ = 2.2, C₃₅ = 1.4 and C₄₆ = −0.7 GPa.", "The longitudinal e is largest in size along (x, y, z) = (0.72, 0.00, 0.69), at −0.56 C/m². Of that, +0.76 comes from the electrons with the atoms held, and −1.32 from the atoms' shifts.", "The coupling k² of a plate's longitudinal thickness vibration is too unsure to count as a result, since a strain or a vibration is so soft that a small error in its stiffness would change it by more than a quarter. A shear thickness vibration's k² is up to 5.4%, with the normal along (x, y, z) = (−0.85, 0.45, 0.26).", "In a film that its substrate holds in the plane, the transverse coefficient e₃₁,f, which is the charge on its faces for a stretch in the plane, is up to 0.69 C/m² in size, with the film's normal along (x, y, z) = (−0.90, 0.00, 0.43). The harvesting figure e₃₁,f²/ε is up to 3.4 GPa, with the normal along (x, y, z) = (−0.89, 0.00, 0.46), where the film's relative permittivity is 15.7.", "The strain coefficients d are too unsure to count one by one, since together they would change by more than a quarter with C₁₁, C₂₂, … C₆₆ each 1 GPa stiffer and the vibrations stiffer by their likely error. Most of that change comes from the vibrations, the lowest of which is at 12 cm⁻¹. The largest longitudinal d is less sensitive, and is 13.2 pC/N in size, with the field along (x, y, z) = (−0.88, 0.00, 0.47). A plate's largest voltage coefficient g is less sensitive, and is 88.9 mV m/N in size, with the field along (x, y, z) = (−0.85, 0.00, 0.53). The largest shear coefficient is less sensitive, and is 22.1 pC/N in size, with the field along (x, y, z) = (0.97, 0.00, 0.22). The hydrostatic coefficient is too unsure to count as a result, since a small error in the forces would change it by more than a quarter.", "Those oversensitive figures came out as follows: the longitudinal k² 2.9% and the hydrostatic coefficient 7.8 pC/N."]}, "run_times": {"this_property": ["r²SCAN+rVV10 finite-difference Γ-point phonons with their ground state, 2 runs (8 atoms): 4.5 min (180 k-points) and 11 min (800 k-points) on 16 vCPUs (AMD EPYC).", "r²SCAN DFPT permittivity and Born charges with their ground state, 2 runs (8 atoms): 3.8 min (180 k-points, 432-point k-mesh for the field's response in a reduced basis) and 11 min (800 k-points, 2,352-point k-mesh for the field's response in a reduced basis) on 16 vCPUs (AMD EPYC).", "r²SCAN+rVV10 single point with Berry-phase polarisation, 9 runs (8 atoms, 384 k-points): 31 s to 2.2 min each on 16 vCPUs, summing to 8.7 min.", "Together these used 11 vCPU-hours."]}}